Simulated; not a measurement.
{"formula": "KPuO2", "space_group": "P6_3/mmc", "property": "effective masses", "method": {"name": "r²SCAN without spin–orbit coupling or phonons, as the bare bands' conductivity masses, averaged over each edge's carriers at 300 K", "program": "The DFT code and BoltzTraP2 26.3.1", "known_error": "We have no test on magnets or on bands as narrow as its electrons', whose masses depend strongly on the functional, and whose real carriers often hop as small polarons."}, "notes": ["A carrier's mass is the harmonic mean over directions.", "The distance to the next band is the least at one k-point, among the states within 0.1 eV of the edge.", "The masses are averaged over magnetic domains.", "A density-of-states mass is that of one band with both spins which would hold as many carriers.", "The moments are held in their order, which a real crystal may have lost at 300 K. Another order, even of nearly the same energy, can halve or double a heavy mass.", "In reality an actinide's 5f bands are much changed by spin–orbit coupling and by correlation, which are left out, so the figures for any edge that is made of them are only a rough guide.", "Coordinates of k are in the reciprocal axes of the conventional cell.", "The remaining notes are on the crystal's structure and ground state.", "A partly filled 5f shell has several states in r²SCAN, and a calculation can end in one that is up to 0.1 eV per atom above the lowest, with another gap and another ranking of the magnetic orders.", "r²SCAN puts the filled 5f levels of plutonium too high and the empty ones too low, so the real gap may be much wider than r²SCAN's, as it was by 1.5 to 2 eV in our tests of three dioxides.", "r²SCAN can choose the wrong magnetic order, or give one to a crystal that really has none."], "caution": "Some of these results are doubtful; see the notes after them.", "structure": {"cell": {"a": 3.592, "c": 12.458}, "sites": [["K", "2c", "1/3", "2/3", 0.25], ["Pu", "2a", 0, 0, 0], ["O", "4f", "1/3", "2/3", 0.595]], "relaxed_in": "r²SCAN", "starting_structure": "a calculated one from the Alexandria database"}, "values": {"electron_mass_mₑ": 8.0, "electron_masses_by_direction_mₑ": {"in the ab plane": 6.6, "along c": 14}, "electron_density_of_states_mass_mₑ": 11, "effective_density_of_conduction_states_at_300_K_per_cm3": 9.6e+20, "conduction_bottom_at": "near k = (0.33, 0.31, 0)", "distance_to_the_next_conduction_band_of_its_spin_eV": 0.0, "distance_to_the_conduction_bottom_of_the_other_spin_eV": 0.46, "hole_mass_mₑ": 1.5, "hole_masses_by_direction_mₑ": {"in the ab plane": 1.0, "along c": 31}, "hole_density_of_states_mass_mₑ": 1.7, "effective_density_of_valence_states_at_300_K_per_cm3": 5.5e+19, "valence_top_at": "Γ", "distance_to_the_next_valence_band_of_its_spin_eV": 0.0, "distance_to_the_valence_top_of_the_other_spin_eV": "over 3"}, "ground_state": {"method": "r²SCAN", "program": "dft", "energy_above_hull_meV_per_atom": 5, "magnetic_order": "ferromagnetic", "kind_of_order_is_decided_in_this_method": false}, "notes_on_the_results": {"notes": ["Holes, whose edge lies at Γ: 1.04 mₑ in the ab plane and 31.0 along c, with a harmonic mean of 1.53. Their density-of-states mass, that of one band with both spins which would hold as many carriers as all their valleys do, is 1.68 mₑ. At the edge's own wavevector, the next band of its spin lies 0.03 eV lower. Among the states within 0.1 eV of the edge, that vertical distance falls to zero. The other spin's edge lies about 3.70 eV lower.", "HSE06 puts the conduction bottom at Γ, so the electrons' masses may differ from these.", "The gap of these bands, 0.37 eV, is well under HSE06's, 1.54, so their edges may be other states than the real ones, or have other shapes.", "The remaining notes are on the crystal's structure and ground state.", "The crystal lies 5 meV per atom above another structure of this formula, one from Alexandria in space group R-3m.", "The ground state's moments on plutonium are the spins alone, without the orbital moments that spin–orbit coupling brings. The real moments on plutonium, and their order, may be quite different, or they may vanish.", "The magnetic order is undecided, since the lowest states are too close to rank with confidence.", "A distortion to a lower symmetry strains the crystal by up to 0.7% and shifts atoms by up to 0.03 Å, which is averaged out in the structure that is given."]}, "run_times": {"this_property": ["r²SCAN single point with band energies, 5 runs (8 atoms, 324 k-points, spin-polarised): from 39 s (bands at 84 k-points) to 62 s (bands at 320 k-points) on 16 vCPUs (Intel Xeon), summing to 4.3 min.", "r²SCAN single point with band energies, 2 runs (8 atoms, 324 k-points, spin-polarised): 98 s (bands at 1 k-point) and 2.0 min (bands at 9 k-points) on 4 vCPUs (Intel Xeon).", "BoltzTraP2, band interpolation and Boltzmann transport (8 atoms, 11 bands, 426 irreducible k-points): 31 s on 4 vCPUs (AMD EPYC).", "Together these used 86 vCPU-minutes."]}}